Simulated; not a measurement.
{"formula": "HoFeC2", "space_group": "Amm2", "property": "relaxed structure and formation energy", "method": {"name": "r²SCAN", "program": "our DFT code", "known_error": "On magnetic metals in our tests, it missed measured formation enthalpies by 0.08 eV per atom and volumes by 2% on average. Its competing phases and elements may have used any of our builds. Put on one zero, their energies agreed within 0.13 meV per atom in nine of ten, but about one magnetic run in fifty ended in another state."}, "notes": ["A learned potential took the relaxation's first steps, and DFT finished it. No distortion of lower symmetry was looked for, except any that an order of spins or orbitals brings, so the crystal may be unstable against one.", "The hull is built from a list of measured and predicted phases of these elements, in the same method. Most of those were relaxed by a learned potential and then loosely by DFT, which in a few left the potential's cell as it was.", "The states at the Fermi level are averaged over about 0.1 eV.", "Our list of phases has no other structure of this formula, so none was compared.", "Ho is calculated as trivalent, with its 4f electrons held in the core, so their moment and levels are left out. Its PAW file is pslibrary's, regenerated with an added f projector that was set by agreement with VASP.", "Holding 4f in the core leaves false steps in formation energy from one lanthanide to the next. The energy above the hull mostly cancels these steps. r²SCAN puts the magnetic metals Cr, Fe and Co too low in energy beside many of their compounds, so one that has been made can seem unstable, most of all where that element is among its competing phases. In our tests, the formation energies of CoSb, Co₂P, Zr₂Co, HfCo₂, FeGe, FeSi and Cr₃Si lay about 0.1 to 0.2 eV per atom above measured ones, but those of Pt's alloys with Cr or Fe (CrPt₃, FePt, FePt₃ and Fe₃Pt) lay about as far below. A frozen 4f shell overstates the lanthanides' contraction.", "r²SCAN can give a metal moments that are too large, or that the real one lacks, and can choose the wrong order."], "caution": "Some of these results are doubtful; see the notes after them.", "values": {"formation_energy_eV_per_atom": -0.308, "energy_above_hull_meV_per_atom": 25, "band_gap_eV": 0.0, "states_at_fermi_level_per_eV_per_atom": 0.38, "unenhanced_sommerfeld_coefficient_mJ_per_K2_per_mol_of_atoms": 0.9, "density_g_per_cm3": 8.4, "volume_Å3_per_atom": 12.09, "magnetic_order_without_4f_moments": "antiferromagnetic", "kind_of_order_is_decided_in_this_method": true, "net_moment_without_4f_moments_μB_per_formula_unit": 0.0, "dimensions_of_bonding": 3, "is_polar": true, "nearest_neighbours_Å": {"C–C": 1.42, "Fe–C": 1.92, "Ho–C": 2.58}, "neighbours": {"Ho": "8 C (4 at 2.58 and 4 at 2.70 Å) and 6 Fe (4 at 2.94 and 2 at 3.02 Å)", "Fe": "4 C (2 at 1.92 and 2 at 1.94 Å) and 6 Ho (4 at 2.94 and 2 at 3.02 Å)", "C": "1 C at 1.42 Å, 2 Fe at 1.92 and 1.94 Å and 4 Ho (2 at 2.58 and 2 at 2.70 Å)"}, "shortest_distances_of_other_pairs_Å": {"Ho–Ho": 3.63, "Fe–Fe": 3.63}, "lowest_mixture_of_other_formulas": [{"formula": "Ho2FeC4", "space_group": "Ibam", "share_of_atoms": 0.875, "formation_energy_eV_per_atom": -0.38, "structure_is_from": "the Materials Project"}, {"formula": "Fe", "share_of_atoms": 0.125}], "energy_above_that_mixture_meV_per_atom": 25}, "structure": {"cell": {"a": 3.629, "b": 4.509, "c": 5.913}, "sites": [["Ho", "2a", 0, 0, 0], ["Fe", "2b", 0.5, 0, 0.4083], ["C", "4e", 0.5, 0.1574, 0.7144]], "relaxed_in": "r²SCAN", "before_relaxation": {"source": "a calculated one from the Materials Project", "space_group": "Amm2", "cell": {"a": 3.576, "b": 4.519, "c": 5.956}, "sites": [["Ho", "2a", 0, 0, 0], ["Fe", "2b", 0.5, 0, 0.4], ["C", "4e", 0.5, 0.1558, 0.7089]]}}, "notes_on_the_results": {"notes": ["Through its 8 C, Ho shares faces with 2 Ho, edges with 4 Ho and 8 Fe, and corners with 8 Ho. Through its 4 C, Fe shares edges with 8 Ho, and corners with 4 Fe (Fe–C–Fe 148°).", "The formation energy is relative to hcp Ho (taken without spin, though weak 5d moments would lower that metal by about 20 meV per atom in r²SCAN with 4f frozen), ferromagnetic bcc Fe and graphite.", "The relaxed crystal is itself among the listed phases, one from the Materials Project, and the Materials Project or the COD lists a sample in its space group.", "Against the structure on which the magnetic orders were first compared, the lowest one's relaxation strains the crystal by up to 1.6%."]}, "run_times": {"relaxation_and_ground_state": ["The learned potential PET-OMat, first guess at the structure, which DFT may not use (4 atoms): 10 s on 4 vCPUs (AMD EPYC).", "Our DFT code, r²SCAN single point, 11 runs: from 6 s (4 atoms, 180 k-points, spin-polarised) to 24 s (8 atoms, 486 k-points, spin-polarised, light settings) on 4 vCPUs (AMD EPYC), summing to 2.5 min.", "Our DFT code, r²SCAN single point, 9 runs (spin-polarised): from 11 s (8 atoms, 576 k-points, light settings) to 69 s (16 atoms, 1,152 k-points) on 16 vCPUs (AMD EPYC), summing to 3.9 min.", "Our DFT code, r²SCAN relaxation, 5 runs (spin-polarised): from 11 s (4 atoms, 900 k-points, 7 steps) to 37 s (4 atoms, 4,500 k-points, 7 steps) on 16 vCPUs (AMD EPYC), summing to 1.9 min.", "Our DFT code, r²SCAN single point with band energies (8 atoms, 2,304 k-points, bands at 348 k-points, spin-polarised): 37 s on 16 vCPUs (AMD EPYC).", "Together these used 1.9 vCPU-hours."]}}